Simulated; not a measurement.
{"film": "amorphous In–Ga–Zn oxide (In:Ga:Zn = 1:3:6)", "defect": "an oxygen vacancy", "series": "Oxygen vacancies in amorphous In–Ga–Zn oxide (In:Ga:Zn = 1:3:6), from site to site", "method": "Plane-wave PAW DFT in our DFT code, at the one k-point (¼, ¼, ¼) and at the film's own fixed lattice. r²SCAN found the structures, with the middle of a smooth cutoff at 330 eV in the searches and then at 540 eV. HSE06, DD-PBE0 and HISS are single points at those structures, at 510 eV. DD-PBE0 has 1/ε∞ = 0.288 of exact exchange, by the film's calculated ε∞, and HISS is a double range-separated hybrid. An even number of electrons was relaxed without spin, and then tested for a lower magnetic state in r²SCAN, but in the hybrids only at saddles with a narrow gap. \"HSE06, relaxed\" is no single point, but has each structure converged again in HSE06. At each charge DFT relaxed starting structures about the site, and for a full shell that stayed there a learned potential proposed more. The lowest form at the site was taken, which needn't be the lowest in the cell. Where hops were searched, it then settled, step by step, into any lower minimum that it reaches with its electrons kept, either over less than 0.2 eV or, if that minimum is no hop away, by a way no higher than its lowest hop. Values are for the settled form unless they say otherwise. A vacancy lies at that O site of the perfect film which is left over when all O are matched to those by the least movement, so it can move while trapped electrons stay on some of the same metals. An ionised one often settles at another site, and its main level then includes that move. Annealing, which wasn't done, would let an ionised one find lower sites and the glass close up further about it, and so raise its levels. A formation energy has the Fermi level at the conduction edge, counts O from ½O₂ and H from ½H₂ at rest, and has Kumagai and Oba's correction for a charge's images. A level (q/q′) is the Fermi level at which those charges tie. Levels are counted from the same method's conduction edge in the perfect cell, with its atoms at rest, so a negative one is in the gap and a positive one in the band. That edge is at Γ, from a 2×2×2 mesh. Electrons that spread over more than a quarter of the atoms are the band's, and give no value. Atoms' shares and charges, lengths and harmonic wavenumbers are r²SCAN's. A free energy adds the ideal gas and three modes for each atom that comes or goes, and no other change in the film's vibrations or edges. To see whether the glass itself had relaxed, each full shell's form was undone, with any missing O put back in the best of up to 25 holes. A form one hop away wasn't, and may include such a gain. It's the end of one of the lowest few hops, and others may end lower. In, Ga and Zn count as bonded to O within 2.65, 2.35 and 2.5 Å, and to H within 2.45, 2.2 and 2.25. A bond to O is broken or made if it passes that by 0.15 Å on both sides. Coordinates are in Å from the O, the vacant site, the H or the middle of two H.", "film's_making": "The film is modelled by 8 cubic, periodic and stoichiometric cells of 154 atoms, with no surface and no hydrogen of their own. A learned potential cooled each from a melt, at 10 K/ps from 1,900 to 700 K, at no pressure. r²SCAN relaxed the cells to zero pressure, though a cube keeps a shear stress of about 1 GPa, and aged them: it put a vacancy (neutral, and +2) or a proton at each O, or a hydride beside each metal atom, relaxed, undid that and relaxed again, and kept any form that was over 0.04 eV lower with no O–O or metal–metal bond. A wider search can still find lower ones. A sputtered or ALD film isn't made so, and its structure may differ.", "known_errors": "At 34 sites r²SCAN's search was repeated with twice the effort and another seed. Of their 60 forms, 49 kept their energy within 0.05 eV. Seven came out lower, by up to 0.4 eV (about 30% of r²SCAN's gap), and four higher, by up to 0.75. Forms in five compositions were relaxed again in cells eight times as large, in r²SCAN at the lower cutoff and with no new search. Some bare vacancies then gave their electrons to the band, and fell by 0.4 to 1.5 eV (30% of r²SCAN's gap or more), so the small cell can hold forms that a film wouldn't. They were all three neutral ones whose filled level lay within 0.3 eV of the conduction edge, three of 13 from there to 0.7, and seven of nine at +1 within 0.6, but none of 13 deeper forms. With electrons kept at the defect, 39 levels moved by 0.05 eV (root mean square; 4% of that gap), and 81 formation energies by 0.06, but 20 others, in which more than five atoms move over 0.5 Å, by 0.18 (15%). At the same structures, 16 r²SCAN levels differed in VASP by 0.04 eV, and 40 formation energies by 0.07 (root mean squares; 3 and 5% of the gap). From each method's conduction edge, 29 levels lay on average 0.57 eV higher in r²SCAN than in the RPA with G₀W₀'s edge, and 0.40 higher in HSE06 (19 and 14% of G₀W₀'s gap). DD-PBE0's and HISS's differed from the RPA's by 2 and 5% of it (root mean squares), though their gaps are 17% wider. Where the ionised vacancy barely stays at its site, how far it settles depends on the search. ", "lab_check": "We found no measured thermodynamic level or formation energy of this defect in an amorphous film, so those and their trends with composition are unchecked. In crystalline ZnO, each method makes the vacancy deep, with no stable +1 charge, as is observed. Its filled level's depth there was 32% (1.0 eV) less than its absorption peak's energy in HSE06, which misses our bar of 0.8 eV, and 9 to 11% less in DD-PBE0 and HISS. With no bar set, 53 neutral vacancies' filled levels in amorphous InGaZnO₄ were compared with the mean optical depths of states in two sorts of transistor, which were put down to vacancies only by comparison with DFT. On average HSE06's were 17 and 31% too shallow, DD-PBE0's 36 and 13% too deep, and HISS's within 15%. HSE06's gap of amorphous InGaZnO₄ is 21% under measured ones, and DD-PBE0's and HISS's are 8 to 9% over.", "cell": {"atoms": "In7 Ga21 Zn42 O84", "side_Å": 12.48, "film's_density_g/cm³": 5.44}, "site": "cell 8, site 132 (GaZn3), an O that was chosen at random, apart from its cell's others", "that_O_in_the_perfect_film": {"its_metals_(and_how_many_O_each_has)": "Ga at 1.87 Å (4 O), Zn at 1.97 Å (4 O), Zn at 2.05 Å (4 O), Zn at 2.05 Å (4 O)", "Bader_charge_e": -1.31, "electron's_potential_energy_over_the_mean_at_O_eV": -0.29, "atoms_within_3.5_Å_xyz": "O 0.00 0.00 0.00; Ga 1.23 -0.73 1.21; Zn 0.16 1.95 -0.16; Zn -0.51 -1.18 -1.60; Zn -1.95 -0.30 0.58; O -1.57 -2.17 -0.22; O 2.67 -1.11 0.11; O -0.91 2.12 -1.79; O 0.43 -2.12 2.07; Zn 2.41 -0.71 -1.73; O -0.25 2.62 1.68; O 1.81 0.40 2.52; O -1.96 -0.07 2.44; O 1.84 0.94 -2.52; O -1.07 -0.19 -3.16; O 1.07 -1.97 -2.49; O -3.27 0.29 -0.76; O 2.03 2.84 -0.26"}, "cell's_gap_eV": {"r²SCAN": 1.4, "HSE06": 2.58, "DD-PBE0": 3.66, "HISS": 3.5, "HSE06, relaxed": 2.62}, "calculated_static_permittivity_in_the_correction": 11.7, "charges": [{"charge": "+2", "starting_structures": "30, of which 3 went to another place or bonding", "film's_change": {"furthest_move": "Ga by 1.14 Å", "move_over_0.5_Å": "1 Ga, 2 Zn, 6 O and 1 In", "bonds_broken": "1 In–O and 1 Zn–O", "bonds_made": "1 In–O, 1 Ga–O and 5 Zn–O"}, "atoms_within_3.5_Å_xyz": "Zn 0.45 1.94 -0.39; Zn -2.37 -0.28 0.63; O 2.46 -0.35 0.10; O -1.64 -1.93 -0.21; O -0.07 2.21 1.52; Zn -0.97 -1.59 -2.04; Zn 2.13 -0.70 -1.73; O -0.97 2.08 -1.74; O 1.59 1.15 -2.14; Ga 2.14 -1.15 1.69; O 0.59 -2.01 2.09; O -2.01 -0.10 2.41; O 0.91 -1.98 -2.52; O -1.15 -0.13 -3.28; O -3.38 0.34 -0.84", "formation_energy_eV": {"r²SCAN": 3.74, "HSE06": 4.07, "DD-PBE0": 5.03, "HISS": 5.19, "HSE06, relaxed": 4.1}, "of_which_the_images'_correction_in_r²SCAN_eV": 0.47}, {"charge": "+1", "starting_structures": "5, of which 4 gave electrons to the conduction band", "trapped_electrons": {"of_the_highest_filled_level": "Ga with 3 O has 24% (and gains 0.45 e), Zn with 3 O has 16% (and gains 0.23 e)", "closest_of_those_metals": "Ga–Zn at 2.97 Å, against 3.20 in the perfect film"}, "film's_change": {"furthest_move": "Zn by 0.71 Å", "move_over_0.5_Å": "1 Zn", "bonds_made": "1 Zn–O"}, "trapped_electrons'_Kohn–Sham_level_eV": {"r²SCAN": -1.02, "HSE06": -1.69, "DD-PBE0": -2.66, "HISS": -2.3, "HSE06, relaxed": -1.62}, "formation_energy_eV": {"r²SCAN": 4.78, "HSE06": 4.92, "DD-PBE0": 5.46, "HISS": 5.74, "HSE06, relaxed": 4.93}, "of_which_the_images'_correction_in_r²SCAN_eV": 0.14}, {"charge": "0", "starting_structures": "37, of which 6 gave electrons to the conduction band", "trapped_electrons": {"of_the_highest_filled_level": "Ga with 3 O has 16% (and gains 0.61 e), Zn with 3 O has 14% (and gains 0.41 e), Zn with 3 O has 9% (and gains 0.21 e)", "closest_of_those_metals": "Ga–Zn at 2.61 Å, against 3.20 in the perfect film"}, "film's_change": {"furthest_move": "Zn by 0.70 Å", "move_over_0.5_Å": "1 Zn", "bonds_made": "1 Zn–O"}, "atoms_within_3.5_Å_xyz": "Ga 1.06 -0.49 1.14; Zn 0.16 1.67 -0.03; Zn -1.70 -0.21 0.50; O -1.53 -2.11 -0.20; Zn -0.88 -1.62 -2.00; O 2.55 -0.98 0.12; O -0.87 2.03 -1.68; O 0.42 -2.01 2.00; Zn 2.31 -0.74 -1.74; O -1.99 -0.07 2.37; O -0.25 2.64 1.72; O 1.80 0.40 2.61; O 1.85 0.93 -2.57; O -3.23 0.27 -0.75; O 0.99 -2.00 -2.55; O -1.12 -0.18 -3.24; O 2.02 2.78 -0.24", "trapped_electrons'_Kohn–Sham_level_eV": {"r²SCAN": -1.06, "HSE06": -1.79, "DD-PBE0": -2.75, "HISS": -2.36, "HSE06, relaxed": -1.76}, "formation_energy_eV": {"r²SCAN": 4.11, "HSE06": 3.96, "DD-PBE0": 4.06, "HISS": 4.47, "HSE06, relaxed": 3.96}, "a_lower_form_one_hop_away": {"hop": "the vacancy moves", "barrier_in_r²SCAN_eV": 1.45, "formation_energy_eV": {"r²SCAN": 3.21, "HSE06": 3.09, "DD-PBE0": 3.19, "HISS": 3.54, "HSE06, relaxed": 3.08}}}], "level_(+2/0)_from_the_conduction_edge_eV": {"r²SCAN": 0.18, "HSE06": -0.05, "DD-PBE0": -0.48, "HISS": -0.36, "HSE06, relaxed": -0.07}, "that_level_with_the_lower_forms_one_hop_away_eV": {"r²SCAN": -0.27, "HSE06": -0.49, "DD-PBE0": -0.92, "HISS": -0.82, "HSE06, relaxed": -0.51}, "stable_charge_at_the_conduction_edge,_before_any_hop": {"r²SCAN": "+2", "HSE06": "0", "DD-PBE0": "0", "HISS": "0", "HSE06, relaxed": "0"}, "those_methods_agree_on_it": false, "levels_with_every_charge_at_the_chosen_site_eV": {"(+2/+1)": {"r²SCAN": 1.04, "HSE06": 0.85, "DD-PBE0": 0.43, "HISS": 0.55, "HSE06, relaxed": 0.83}, "(+1/0)": {"r²SCAN": -0.67, "HSE06": -0.96, "DD-PBE0": -1.4, "HISS": -1.27, "HSE06, relaxed": -0.98}}, "correlation_energy_U_there,_the_second_electron's_level_less_the_first's_eV": {"r²SCAN": -1.71, "HSE06": -1.81, "DD-PBE0": -1.82, "HISS": -1.82, "HSE06, relaxed": -1.81}, "notes": ["At charge +2, the film doesn't go back once the defect is undone, but in r²SCAN stays 0.30 eV over where it began.", "In r²SCAN, the other charge is the stable one after that hop."], "note_on_the_runs": "A run of rough relaxations has up to four, with the time of all and the steps of the longest.", "run_times": ["rough r²SCAN relaxations of a search, in our DFT code, 30 runs (153 to 154 atoms): 37 to 633 s each on 8 vCPUs (AMD EPYC, Intel Xeon).", "relaxations with a learned potential, and not DFT, 2 runs (153 atoms): 6 s each on one shared H100.", "r²SCAN relaxation and single point, in our DFT code, 4 runs (153 to 154 atoms): 145 to 260 s each on 8 vCPUs (AMD EPYC, Intel Xeon).", "single points in HSE06, DD-PBE0, HISS, with the search for lower states, in our DFT code, 4 runs (153 to 154 atoms): 34 to 112 s each on one H200.", "HSE06 relaxation and single point, in our DFT code, 4 runs (153 to 154 atoms): 19 to 55 s each on one H200.", "rough r²SCAN relaxations of a search, in our DFT code, 2 runs (153 atoms): 183 to 443 s each on 4 vCPUs (AMD EPYC, Intel Xeon).", "the molecule O₂ in each method, in our DFT code (2 atoms): 270 s on 8 vCPUs (AMD EPYC).", "r²SCAN force constants by finite differences, in our DFT code (154 atoms): 172 s on 8 vCPUs (AMD EPYC).", "r²SCAN relaxation and single point, in our DFT code (154 atoms): 11 s on one H200.", "single points in r²SCAN, HSE06, DD-PBE0, HISS, with the search for lower states, in our DFT code (154 atoms): 93 s on one H200.", "single points in HSE06, with the search for lower states, in our DFT code (154 atoms): 31 s on one H200."]}